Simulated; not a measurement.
{"formula": "Sr2Ag3GaGe4", "space_group": "P-4m2", "property": "Bader charges", "method": {"name": "r²SCAN, with Bader's analysis of the density", "program": "our DFT code", "known_error": "In our tests on over 100 crystals, our DFT code's and VASP's mean charges of an element differed by 0.01 e in the median, and by about 0.3 e at most, in perchlorates, where our DFT code's match a calculation with all the electrons."}, "notes": ["Sites are numbered by element in the order of the structure's list, and are given only where an element's atoms differ by 0.05 e or more.", "A Bader charge is not an oxidation state: in a salt it's usually smaller, and in an alloy it also counts how the atoms share the space.", "Our own script averages the atoms' charges, and gives any maximum of the density on a bond between two like atoms of a non-metal or metalloid to those atoms.", "Electrons between the atoms, as in an electride, count as an atom's unless the density has a maximum there."], "structure": {"cell": {"a": 4.344, "c": 11.415}, "sites": [["Sr", "2g", 0, 0.5, 0.2502], ["Ag", "1a", 0, 0, 0], ["Ag", "2g", 0, 0.5, 0.6383], ["Ga", "1b", 0.5, 0.5, 0], ["Ge", "1c", 0.5, 0.5, 0.5], ["Ge", "1d", 0, 0, 0.5], ["Ge", "2g", 0, 0.5, 0.8643]], "relaxed_in": "r²SCAN", "starting_structure": "a calculated one from the Alexandria database"}, "values": {"mean_charges_e": {"Sr": 1.41, "Ag": -0.42, "Ga": 0.15, "Ge": -0.43}, "charges_of_unlike_sites_e": {"Ag1": -0.29, "Ag2": -0.48, "Ge1": -0.22, "Ge2": -0.22, "Ge3": -0.64}, "mean_basin_volumes_Å3": {"Sr": 19.2, "Ag": 22.1, "Ga": 18.9, "Ge": 23.0}}, "ground_state": {"method": "r²SCAN", "program": "our DFT code", "energy_above_hull_meV_per_atom": 63, "magnetic_order": "none"}, "run_times": {"this_property": ["Our DFT code, r²SCAN single point with Bader charges (10 atoms, 384 k-points): 29 s on 4 vCPUs (AMD EPYC)."]}}